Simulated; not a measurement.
{"formula": "ScZr2Ru2", "space_group": "Cmcm", "property": "plasma frequency and Fermi velocity", "method": {"name": "r²SCAN", "program": "The DFT code and BoltzTraP2 26.3.1", "known_error": "In our tests on 28 metals, its plasma frequencies missed the measured ones by 13% in the median and were mostly too high, most of all in the magnets Fe and FeSn, at 1.7 and 2.6 times the measured."}, "notes": ["BoltzTraP2 interpolated the bands from 212 irreducible k-points. The sums over the Fermi surface are at 300 K, without spin–orbit coupling. The plasma frequency is Drude's, unscreened. All electrons are taken to have one mean free path λ, which isn't calculated. Correlations that make electrons heavier are left out."], "structure": {"cell": {"a": 3.283, "b": 23.525, "c": 4.725}, "sites": [["Sc", "4c", 0, 0.1424, 0.25], ["Zr", "4c", 0, 0.7665, 0.25], ["Zr", "4c", 0, 0.9513, 0.25], ["Ru", "4c", 0, 0.3562, 0.25], ["Ru", "4c", 0, 0.5468, 0.25]], "relaxed_in": "r²SCAN", "starting_structure": "a calculated one from the Alexandria database"}, "values": {"plasma_frequency_eV": 3.78, "rms_fermi_velocity_1e5_m_per_s": 4.91, "resistivity_times_mean_free_path_1e-16_ohm_m2": 17.8, "lowest_plasma_frequency_eV": 2.43, "highest_plasma_frequency_eV": 4.37, "resistivity_times_mean_free_path_along_best_axis_1e-16_ohm_m2": 12.8, "resistivity_times_mean_free_path_along_worst_axis_1e-16_ohm_m2": 48.1}, "ground_state": {"method": "r²SCAN", "program": "dft", "energy_above_hull_meV_per_atom": 26, "magnetic_order": "none"}, "notes_on_the_results": {"notes": ["The plasma frequency is 4.37 eV along a, 4.23 along c and 2.43 along b, with a root mean square of 3.78. On their own k-mesh, these sums have 0.41 states per eV and atom at the Fermi level.", "The resistivity times λ is 12.8 × 10⁻¹⁶ Ω m² along a, 14.4 along c and 48.1 along b, with a harmonic mean of 17.8."]}, "run_times": {"this_property": ["r²SCAN single point with band energies, 3 runs (10 atoms, 336 k-points): from 7 s (bands at 96 k-points) to 18 s (bands at 320 k-points) on 16 vCPUs (AMD EPYC), summing to 37 s.", "BoltzTraP2, band interpolation and Boltzmann transport, 2 runs (10 atoms, 10 bands): 4 s (212 irreducible k-points) and 5 s (96 irreducible k-points) on 4 vCPUs (Intel Xeon).", "Together these used 10 vCPU-minutes."]}}